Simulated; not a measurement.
{"formula": "HgCd2Te3", "space_group": "Cc", "property": "infrared spectrum", "method": {"name": "r²SCAN+rVV10, from the harmonic vibrations at Γ and the Born charges, with the response to a field in r²SCAN", "program": "dft", "known_error": "In our tests of r²SCAN on 200 measured infrared and Raman lines of 41 crystals, half of the frequencies were within 1.6% and nine in ten within 7%, soft ones worst, but no intensity was compared with a measurement."}, "notes": ["By symmetry, the optical modes are 16A′ + 17A″, seen in both Raman and infrared spectra.", "Only a few kinds of bond are examined in naming a mode's motion, so it may also stretch others.", "The lines are at their harmonic, transverse frequencies. Stability away from Γ wasn't calculated. Intensities are areas, averaged over directions and for a mole of the formula as it's written. A relative one has the largest as 100. Brackets give the direction of the field that is absorbed. Only the main shares of the kinetic energy are given.", "The remaining notes are on the crystal's structure and ground state.", "The ground state's two gaps alone don't show whether spin–orbit coupling has inverted the bands.", "Without spin–orbit coupling, a narrow gap in r²SCAN+rVV10 of a compound of Sb, Te, Hg or Tl can be too wide as well as too narrow.", "With spin–orbit coupling a gap in r²SCAN+rVV10 is usually too narrow, unless the bands are inverted, so it needn't be nearer the real one than the gap without."], "caution": "Some of these results are doubtful; see the notes after them.", "structure": {"cell": {"a": 7.985, "b": 13.828, "c": 7.989, "beta": 109.52}, "sites": [["Hg", "4a", 0, 0.0832, 0], ["Cd", "4a", -0.0007, 0.4168, 0.0005], ["Cd", "4a", 0.0005, 0.25, 0.5005], ["Te", "4a", 0.3751, 0.2497, 0.6261], ["Te", "4a", 0.3744, 0.4164, 0.1247], ["Te", "4a", 0.3759, 0.0835, 0.126]], "relaxed_in": "r²SCAN+rVV10", "starting_structure": "a calculated one from the Alexandria database"}, "values": {"infrared_active_lines": 33, "strongest_line_cm-1": 134, "its_intensity_km_per_mol": 127, "total_intensity_km_per_mol": 793, "highest_polar_longitudinal_frequency_cm-1": 161, "lines": [{"frequency_cm-1": 20, "symmetry": "A″ (∥ b)", "relative_intensity": 0, "raman_active": true, "kinetic_energy": "Hg 55%, Te 31%"}, {"frequency_cm-1": 21, "symmetry": "A′ (⊥ b)", "relative_intensity": 0, "raman_active": true, "kinetic_energy": "Hg 48%, Te 33%, Cd 19%"}, {"frequency_cm-1": 27, "symmetry": "A″ (∥ b)", "relative_intensity": 0, "raman_active": true, "kinetic_energy": "Hg 40%, Te 32%, Cd 27%"}, {"frequency_cm-1": 27, "symmetry": "A′ (⊥ b)", "relative_intensity": 2, "raman_active": true, "kinetic_energy": "Hg 40%, Te 31%, Cd 29%"}, {"frequency_cm-1": 30, "symmetry": "A′ (⊥ b)", "relative_intensity": 1, "raman_active": true, "kinetic_energy": "Cd 42%, Te 35%, Hg 24%"}, {"frequency_cm-1": 35, "symmetry": "A″ (∥ b)", "relative_intensity": 0, "raman_active": true, "kinetic_energy": "Cd 46%, Te 35%, Hg 19%"}, {"frequency_cm-1": 39, "symmetry": "A″ (∥ b)", "relative_intensity": 3, "raman_active": true, "kinetic_energy": "Cd 40%, Hg 31%, Te 29%"}, {"frequency_cm-1": 40, "symmetry": "A′ (⊥ b)", "relative_intensity": 0, "raman_active": true, "kinetic_energy": "Cd 46%, Te 32%, Hg 21%"}, {"frequency_cm-1": 44, "symmetry": "A′ (⊥ b)", "relative_intensity": 1, "raman_active": true, "kinetic_energy": "Cd 53%, Te 35%"}, {"frequency_cm-1": 45, "symmetry": "A″ (∥ b)", "relative_intensity": 0, "raman_active": true, "kinetic_energy": "Cd 56%, Te 35%"}, {"frequency_cm-1": 93, "symmetry": "A″ (∥ b)", "relative_intensity": 2, "raman_active": true, "kinetic_energy": "Hg 45%, Cd 35%, Te 20%"}, {"frequency_cm-1": 96, "symmetry": "A′ (⊥ b)", "relative_intensity": 10, "raman_active": true, "kinetic_energy": "Cd 38%, Hg 35%, Te 27%"}, {"frequency_cm-1": 101, "symmetry": "A″ (∥ b)", "relative_intensity": 1, "raman_active": true, "kinetic_energy": "Cd 49%, Te 29%, Hg 23%"}, {"frequency_cm-1": 101, "symmetry": "A′ (⊥ b)", "relative_intensity": 6, "raman_active": true, "kinetic_energy": "Cd 48%, Te 27%, Hg 25%"}, {"frequency_cm-1": 104, "symmetry": "A″ (∥ b)", "relative_intensity": 5, "raman_active": true, "kinetic_energy": "Cd 53%, Te 33%"}, {"frequency_cm-1": 122, "symmetry": "A″ (∥ b)", "relative_intensity": 64, "raman_active": true, "kinetic_energy": "Te 83%", "motion": "stretches Hg–Te"}, {"frequency_cm-1": 123, "symmetry": "A′ (⊥ b)", "relative_intensity": 89, "raman_active": true, "kinetic_energy": "Te 78%, Hg 15%", "motion": "stretches Hg–Te"}, {"frequency_cm-1": 125, "symmetry": "A′ (⊥ b)", "relative_intensity": 67, "raman_active": true, "kinetic_energy": "Te 78%", "motion": "stretches Hg–Te"}, {"frequency_cm-1": 126, "symmetry": "A′ (⊥ b)", "relative_intensity": 32, "raman_active": true, "kinetic_energy": "Te 83%", "motion": "stretches Hg–Te and Cd–Te"}, {"frequency_cm-1": 127, "symmetry": "A″ (∥ b)", "relative_intensity": 0, "raman_active": true, "kinetic_energy": "Te 87%", "motion": "stretches Hg–Te and Cd–Te"}, {"frequency_cm-1": 131, "symmetry": "A″ (∥ b)", "relative_intensity": 29, "raman_active": true, "kinetic_energy": "Te 73%, Cd 17%", "motion": "stretches Hg–Te and Cd–Te"}, {"frequency_cm-1": 134, "symmetry": "A′ (⊥ b)", "relative_intensity": 100, "raman_active": true, "kinetic_energy": "Cd 51%, Te 49%", "motion": "stretches Cd–Te"}, {"frequency_cm-1": 136, "symmetry": "A″ (∥ b)", "relative_intensity": 67, "raman_active": true, "kinetic_energy": "Te 52%, Cd 47%", "motion": "stretches Cd–Te"}, {"frequency_cm-1": 139, "symmetry": "A′ (⊥ b)", "relative_intensity": 15, "raman_active": true, "kinetic_energy": "Te 54%, Cd 44%", "motion": "stretches Cd–Te"}, {"frequency_cm-1": 139, "symmetry": "A″ (∥ b)", "relative_intensity": 12, "raman_active": true, "kinetic_energy": "Te 62%, Cd 34%", "motion": "stretches Cd–Te"}, {"frequency_cm-1": 145, "symmetry": "A′ (⊥ b)", "relative_intensity": 62, "raman_active": true, "kinetic_energy": "Te 55%, Cd 44%", "motion": "stretches Cd–Te"}, {"frequency_cm-1": 146, "symmetry": "A″ (∥ b)", "relative_intensity": 0, "raman_active": true, "kinetic_energy": "Te 61%, Cd 38%", "motion": "stretches Cd–Te"}, {"frequency_cm-1": 147, "symmetry": "A′ (⊥ b)", "relative_intensity": 13, "raman_active": true, "kinetic_energy": "Te 58%, Cd 42%", "motion": "stretches Cd–Te"}, {"frequency_cm-1": 147, "symmetry": "A″ (∥ b)", "relative_intensity": 15, "raman_active": true, "kinetic_energy": "Te 59%, Cd 41%", "motion": "stretches Cd–Te"}, {"frequency_cm-1": 153, "symmetry": "A′ (⊥ b)", "relative_intensity": 16, "raman_active": true, "kinetic_energy": "Te 65%, Cd 33%", "motion": "stretches Cd–Te"}, {"frequency_cm-1": 153, "symmetry": "A″ (∥ b)", "relative_intensity": 5, "raman_active": true, "kinetic_energy": "Te 66%, Cd 33%", "motion": "stretches Cd–Te"}, {"frequency_cm-1": 154, "symmetry": "A″ (∥ b)", "relative_intensity": 6, "raman_active": true, "kinetic_energy": "Te 65%, Cd 34%", "motion": "stretches Cd–Te"}, {"frequency_cm-1": 155, "symmetry": "A′ (⊥ b)", "relative_intensity": 2, "raman_active": true, "kinetic_energy": "Te 65%, Cd 34%", "motion": "stretches Cd–Te"}]}, "ground_state": {"method": "r²SCAN+rVV10", "program": "dft", "energy_above_hull_meV_per_atom": 4, "magnetic_order": "none"}, "notes_on_the_results": {"notes": ["The second strongest line, at 123 cm⁻¹, is 89% as strong as the strongest, so a small error could make them change places.", "The Born charges, as means over directions and each element's atoms, are 2.78 for Hg, 2.27 for Cd and −2.44 for Te.", "Spin–orbit coupling may invert the bands, and these values, which leave it out, could then be far off."]}, "run_times": {"this_property": ["r²SCAN+rVV10 finite-difference Γ-point phonons with their ground state (12 atoms, 96 k-points): 8.7 min on 16 vCPUs (AMD EPYC).", "r²SCAN DFPT permittivity and Born charges with their ground state (12 atoms, 96 k-points, further k-points of its own for the field's response): 4.5 min on 16 vCPUs (AMD EPYC).", "Together these used 3.5 vCPU-hours."]}}